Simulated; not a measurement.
{"formula": "SrPtBi", "space_group": "P-6m2", "property": "Bader charges", "method": {"name": "r²SCAN+rVV10, with Bader's analysis of the density", "program": "our DFT code", "known_error": "In our tests on over 100 crystals, our DFT code's and VASP's mean charges of an element differed by 0.01 e in the median, and by about 0.3 e at most, in perchlorates, where our DFT code's match a calculation with all the electrons."}, "notes": ["A Bader charge is not an oxidation state: in a salt it's usually smaller, and in an alloy it also counts how the atoms share the space.", "Our own script averages the atoms' charges, and gives any maximum of the density on a bond between two like atoms of a non-metal or metalloid to those atoms.", "Electrons between the atoms, as in an electride, count as an atom's unless the density has a maximum there.", "The values leave out spin–orbit coupling."], "caution": "The crystal's structure or ground state is in some doubt; see the notes after the results.", "values": {"mean_charges_e": {"Sr": 1.44, "Pt": -1.16, "Bi": -0.28}, "mean_basin_volumes_Å3": {"Sr": 19.3, "Pt": 31.3, "Bi": 31.9}}, "structure": {"cell": {"a": 4.695, "c": 4.325}, "sites": [["Sr", "1a", 0, 0, 0], ["Pt", "1d", "1/3", "2/3", 0.5], ["Bi", "1f", "2/3", "1/3", 0.5]], "relaxed_in": "r²SCAN+rVV10", "starting_structure": "a calculated one, made by putting other elements into a structure from the Materials Project or the Crystallography Open Database and relaxing it with the learned potential PET-OMat"}, "ground_state": {"method": "r²SCAN+rVV10", "program": "our DFT code", "energy_above_hull_meV_per_atom": 42, "magnetic_order": "none"}, "notes_on_the_results": {"notes": ["The remaining notes are on the crystal's structure and ground state.", "The crystal lies 42 meV per atom above another structure of this formula, one from Alexandria in space group Pnma."]}, "run_times": {"this_property": ["Our DFT code, r²SCAN+rVV10 single point with Bader charges (3 atoms, 2,940 k-points): 31 s on 4 vCPUs (Intel Xeon)."]}}